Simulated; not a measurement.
{"material": "amorphous MgSiO₃ on Si", "family": "amorphous insulators on silicon, germanium and other cubic channels", "design": {"channel": "Si", "host": "Mg", "guest": "Si", "share": 0.5, "nitrogen": 0}, "what": "one cell of amorphous MgSiO₃", "formula": "Mg24O72Si24", "method": "Quenched from the melt with the learned potential PET-MAD, which also gave the vibrations, and relaxed with its cell in r²SCAN (our DFT code). The gap with vibrations is from one snapshot, so its difference from the gap at rest is noisy. A gap is at Γ. It passes over one filled level for every 20 anions, and up to as many empty ones that are spread over fewer than ten atoms. The optical permittivity is from r²SCAN in VASP.", "check_against_measurements": {"summary": "This method failed its check, against internal photoemission from one group on 12 channels and photoemission from seven groups on silicon. Between channels, a change in the insulator's conduction edge over the channel's valence edge was 0.68 eV off (root mean square), where 0.5 was allowed and predicting no change gives 0.70. A change of insulator was 0.69 eV off for electrons, against 0.64, and 0.87 for holes, against 0.92. Without silica, both were about twice as far off as predicting no change. Against internal photoemission, the conduction edges of insulators other than silica lay 0.5 eV too low on silicon, on average, and 0.5 eV too high on germanium. Barriers for holes were 0.7 eV too high on average, and Al₂O₃'s and HfO₂'s on silicon 0.9 to 2.3 eV too high. Nine of the alloy channels weren't compared, SiGe among them. The channel's gap, which the barrier for electrons subtracts, is unchecked, as are the density, the permittivity and the bonds.", "properties": {}}, "caveats": ["By our own rule, a cell is partly crystallised if its cations' strongest Bragg peak is over half a perfect crystal's. Glassy ones have 0.15 to 0.4 of it, and some lie between.", "The hybrid's gaps of these glasses can miss those of real films by about 2 eV either way. Silica's is 9.9 eV against a measured 8.9 (Afanas'ev and Stesmans, 2000)."], "quench_ps": 13.8, "partly_crystallised": false, "density_g_cm3": 2.533, "optical_permittivity_zz": 2.368, "gap_ev": {"r2scan": 4.507, "hse06": 5.605, "dielectric_dependent_pbe0": 8.084, "dielectric_dependent_pbe0_with_vibrations": 7.8}, "cations": {"Mg": {"anions_around": 4.417, "median_bond_angstrom": 2.016}, "Si": {"anions_around": 4.0, "median_bond_angstrom": 1.624}}, "largest_force_left_ev_angstrom": 0.025, "structure_from_learned_potential": {"lattice_angstrom": [[11.669, 0.0, 0.0], [0.0, 11.669, 0.0], [0.0, 0.0, 11.669]], "sites_fractional": [["O", 0.662, 0.9662, 0.2573], ["Mg", 0.7127, 0.3254, 0.475], ["Si", 0.1084, 0.9429, 0.3466], ["Mg", 0.2466, 0.1193, 0.8783], ["Si", 0.4237, 0.9425, 0.9991], ["O", 0.0673, 0.5942, 0.9587], ["O", 0.1661, 0.5586, 0.6741], ["O", 0.8085, 0.9525, 0.8364], ["O", 0.205, 0.9955, 0.4344], ["Si", 0.9542, 0.0723, 0.1906], ["O", 0.0866, 0.3584, 0.2697], ["Si", 0.1061, 0.645, 0.0879], ["O", 0.6842, 0.3222, 0.3092], ["O", 0.5298, 0.1642, 0.3474], ["Si", 0.8182, 0.1154, 0.5231], ["Mg", 0.7088, 0.5232, 0.5954], ["O", 0.8768, 0.9596, 0.2139], ["Mg", 0.8982, 0.515, 0.4298], ["O", 0.4845, 0.3997, 0.3526], ["Si", 0.5049, 0.7394, 0.8341], ["O", 0.1259, 0.3279, 0.6582], ["O", 0.041, 0.5766, 0.1854], ["O", 0.582, 0.4214, 0.5498], ["O", 0.2166, 0.4323, 0.8452], ["O", 0.9034, 0.2, 0.2024], ["O", 0.6231, 0.6444, 0.3076], ["Si", 0.5514, 0.2884, 0.2925], ["O", 0.1357, 0.7684, 0.8164], ["Si", 0.6902, 0.711, 0.4017], ["O", 0.7142, 0.0747, 0.06], ["O", 0.4904, 0.8531, 0.9156], ["O", 0.5661, 0.7863, 0.7153], ["Si", 0.4599, 0.4386, 0.487], ["O", 0.5056, 0.9662, 0.5904], ["O", 0.8821, 0.4486, 0.2756], ["O", 0.439, 0.5269, 0.1262], ["O", 0.332, 0.1618, 0.7379], ["O", 0.1582, 0.9814, 0.8959], ["Mg", 0.9072, 0.7909, 0.4891], ["Si", 0.1251, 0.4386, 0.7424], ["O", 0.0748, 0.4896, 0.4681], ["O", 0.0237, 0.8625, 0.4113], ["Si", 0.7075, 0.3161, 0.9203], ["Mg", 0.2742, 0.7243, 0.7023], ["Mg", 0.7885, 0.3307, 0.1808], ["Si", 0.7839, 0.939, 0.3146], ["Mg", 0.2973, 0.7997, 0.202], ["Mg", 0.5382, 0.102, 0.496], ["Si", 0.9991, 0.44, 0.2022], ["O", 0.7787, 0.6336, 0.4789], ["O", 0.9899, 0.4502, 0.7736], ["O", 0.61, 0.7853, 0.4909], ["O", 0.6708, 0.4286, 0.84], ["Mg", 0.7557, 0.0977, 0.905], ["O", 0.2876, 0.504, 0.2873], ["O", 0.9685, 0.3909, 0.0744], ["Si", 0.1111, 0.5954, 0.5483], ["Mg", 0.0002, 0.2313, 0.0221], ["O", 0.4961, 0.2714, 0.1674], ["O", 0.7881, 0.8062, 0.3579], ["O", 0.9157, 0.2108, 0.4916], ["O", 0.1832, 0.2274, 0.4362], ["Mg", 0.146, 0.9418, 0.0653], ["Mg", 0.4621, 0.1952, 0.8529], ["O", 0.3631, 0.1286, 0.5086], ["Mg", 0.9587, 0.335, 0.6123], ["Mg", 0.7748, 0.8044, 0.9288], ["O", 0.698, 0.8462, 0.0615], ["O", 0.3727, 0.7304, 0.3301], ["O", 0.0452, 0.0656, 0.3005], ["O", 0.2459, 0.9023, 0.6954], ["Si", 0.7068, 0.5641, 0.8568], ["O", 0.5113, 0.979, 0.1067], ["Si", 0.8774, 0.9461, 0.7151], ["O", 0.2357, 0.4322, 0.0697], ["Mg", 0.0254, 0.2248, 0.3579], ["Mg", 0.934, 0.4722, 0.9316], ["O", 0.6052, 0.657, 0.8915], ["Si", 0.3536, 0.6894, 0.4585], ["Si", 0.2687, 0.1187, 0.4032], ["O", 0.388, 0.6786, 0.8066], ["O", 0.3898, 0.3219, 0.9439], ["Mg", 0.2713, 0.2546, 0.6028], ["O", 0.8127, 0.0135, 0.4275], ["Mg", 0.4504, 0.1121, 0.2028], ["Mg", 0.3491, 0.0209, 0.639], ["O", 0.242, 0.6488, 0.1182], ["Mg", 0.2061, 0.3965, 0.3873], ["O", 0.8504, 0.0657, 0.6488], ["Mg", 0.5081, 0.3884, 0.0541], ["O", 0.3136, 0.8883, 0.0618], ["O", 0.6277, 0.2118, 0.8701], ["O", 0.6789, 0.3597, 0.049], ["O", 0.0228, 0.0653, 0.0713], ["Si", 0.2546, 0.3543, 0.9543], ["O", 0.3062, 0.1131, 0.2733], ["O", 0.1668, 0.2455, 0.9578], ["Si", 0.3038, 0.5191, 0.1536], ["O", 0.3979, 0.7718, 0.5641], ["O", 0.7485, 0.6036, 0.7302], ["O", 0.0177, 0.9446, 0.727], ["O", 0.1606, 0.8875, 0.2305], ["Si", 0.6566, 0.9639, 0.1138], ["O", 0.6913, 0.1708, 0.5312], ["O", 0.8436, 0.8372, 0.6376], ["Mg", 0.4791, 0.5743, 0.2879], ["O", 0.83, 0.4186, 0.5485], ["O", 0.4378, 0.5775, 0.4692], ["Mg", 0.8852, 0.6865, 0.6988], ["O", 0.9194, 0.746, 0.8559], ["O", 0.2213, 0.6713, 0.5027], ["O", 0.8392, 0.263, 0.9163], ["Si", 0.139, 0.9099, 0.7811], ["O", 0.3954, 0.0633, 0.9384], ["Si", 0.5266, 0.8303, 0.5906], ["Si", 0.0414, 0.7247, 0.908], ["O", 0.3409, 0.3863, 0.5277], ["O", 0.0691, 0.7765, 0.0399], ["O", 0.8057, 0.5743, 0.9496], ["O", 0.996, 0.6674, 0.5723]]}, "structure_after_r2scan": {"lattice_angstrom": [[11.611, 0.216, -0.018], [0.216, 11.69, -0.153], [-0.018, -0.153, 11.644]], "sites_fractional": [["O", 0.6571, 0.961, 0.2607], ["Mg", 0.7193, 0.3235, 0.4759], ["Si", 0.1093, 0.9464, 0.3476], ["Mg", 0.2504, 0.1182, 0.876], ["Si", 0.4222, 0.9344, 0.9964], ["O", 0.0769, 0.5949, 0.9518], ["O", 0.1496, 0.5529, 0.6782], ["O", 0.8088, 0.9429, 0.8438], ["O", 0.2095, 0.9982, 0.4318], ["Si", 0.9485, 0.0779, 0.1976], ["O", 0.0855, 0.3588, 0.2632], ["Si", 0.1065, 0.6478, 0.0844], ["O", 0.6858, 0.3233, 0.3114], ["O", 0.5327, 0.1683, 0.3517], ["Si", 0.8144, 0.1122, 0.5316], ["Mg", 0.707, 0.5277, 0.5897], ["O", 0.8738, 0.9654, 0.2187], ["Mg", 0.9043, 0.5185, 0.4334], ["O", 0.4837, 0.4025, 0.3525], ["Si", 0.4992, 0.7282, 0.8258], ["O", 0.1214, 0.3248, 0.6537], ["O", 0.0379, 0.5789, 0.1759], ["O", 0.5838, 0.4234, 0.5504], ["O", 0.2174, 0.4245, 0.8409], ["O", 0.8965, 0.2056, 0.2189], ["O", 0.6228, 0.6478, 0.3057], ["Si", 0.554, 0.2886, 0.2943], ["O", 0.1461, 0.7761, 0.8156], ["Si", 0.6926, 0.7138, 0.399], ["O", 0.6997, 0.0678, 0.0655], ["O", 0.4886, 0.8378, 0.9162], ["O", 0.5646, 0.7789, 0.7119], ["Si", 0.4601, 0.4415, 0.4883], ["O", 0.51, 0.9712, 0.5991], ["O", 0.8821, 0.4588, 0.2751], ["O", 0.4386, 0.5231, 0.1275], ["O", 0.3338, 0.1646, 0.7372], ["O", 0.1519, 0.9914, 0.8976], ["Mg", 0.9111, 0.8002, 0.4874], ["Si", 0.1195, 0.4332, 0.7433], ["O", 0.0831, 0.494, 0.4598], ["O", 0.0306, 0.867, 0.4157], ["Si", 0.7181, 0.3093, 0.922], ["Mg", 0.2747, 0.7416, 0.689], ["Mg", 0.7887, 0.3389, 0.184], ["Si", 0.782, 0.9379, 0.317], ["Mg", 0.2985, 0.8034, 0.1988], ["Mg", 0.5393, 0.1041, 0.4997], ["Si", 0.9976, 0.444, 0.1983], ["O", 0.7767, 0.6348, 0.4794], ["O", 0.985, 0.4387, 0.7829], ["O", 0.612, 0.7944, 0.4868], ["O", 0.7111, 0.4225, 0.8397], ["Mg", 0.7536, 0.0882, 0.9152], ["O", 0.2847, 0.505, 0.2868], ["O", 0.9609, 0.3931, 0.0708], ["Si", 0.1121, 0.5942, 0.5497], ["Mg", 0.0004, 0.2301, 0.0135], ["O", 0.5015, 0.2682, 0.1679], ["O", 0.7923, 0.8037, 0.3544], ["O", 0.9115, 0.2042, 0.5011], ["O", 0.1839, 0.2304, 0.4304], ["Mg", 0.142, 0.9463, 0.0651], ["Mg", 0.4655, 0.1891, 0.8523], ["O", 0.364, 0.1294, 0.5065], ["Mg", 0.9495, 0.3283, 0.6266], ["Mg", 0.7917, 0.7874, 0.9388], ["O", 0.7038, 0.837, 0.0649], ["O", 0.3651, 0.7291, 0.3305], ["O", 0.0419, 0.0687, 0.3059], ["O", 0.2427, 0.9152, 0.6954], ["Si", 0.7096, 0.563, 0.8534], ["O", 0.5071, 0.9662, 0.108], ["Si", 0.8718, 0.9435, 0.7199], ["O", 0.2335, 0.436, 0.0671], ["Mg", 0.0207, 0.2315, 0.3604], ["Mg", 0.933, 0.4894, 0.9363], ["O", 0.5869, 0.6301, 0.8799], ["Si", 0.3524, 0.6934, 0.4601], ["Si", 0.2708, 0.1189, 0.3993], ["O", 0.3808, 0.6775, 0.7903], ["O", 0.3902, 0.3163, 0.9459], ["Mg", 0.2737, 0.2592, 0.6011], ["O", 0.8074, 0.0074, 0.4361], ["Mg", 0.4593, 0.1099, 0.204], ["Mg", 0.3479, 0.0244, 0.6358], ["O", 0.2415, 0.651, 0.1197], ["Mg", 0.2077, 0.3953, 0.3801], ["O", 0.8407, 0.065, 0.6593], ["Mg", 0.5092, 0.3819, 0.0538], ["O", 0.309, 0.8879, 0.0562], ["O", 0.6304, 0.214, 0.8712], ["O", 0.6825, 0.362, 0.0478], ["O", 0.0154, 0.0697, 0.0768], ["Si", 0.2541, 0.3525, 0.9535], ["O", 0.3121, 0.1075, 0.2701], ["O", 0.1683, 0.2454, 0.9586], ["Si", 0.3028, 0.5197, 0.1539], ["O", 0.3979, 0.7851, 0.5582], ["O", 0.7494, 0.6033, 0.7283], ["O", 0.013, 0.9432, 0.7271], ["O", 0.1575, 0.8897, 0.2282], ["Si", 0.6529, 0.954, 0.1161], ["O", 0.6882, 0.1748, 0.5373], ["O", 0.8385, 0.8395, 0.6351], ["Mg", 0.4813, 0.5748, 0.288], ["O", 0.8345, 0.4211, 0.5467], ["O", 0.4388, 0.5811, 0.472], ["Mg", 0.8797, 0.6876, 0.6888], ["O", 0.9304, 0.7401, 0.8427], ["O", 0.2254, 0.673, 0.5205], ["O", 0.8434, 0.2386, 0.925], ["Si", 0.1364, 0.9169, 0.7828], ["O", 0.4002, 0.0544, 0.9325], ["Si", 0.5287, 0.8344, 0.5908], ["Si", 0.052, 0.7245, 0.8994], ["O", 0.3429, 0.3893, 0.5284], ["O", 0.0667, 0.7783, 0.0348], ["O", 0.8017, 0.6009, 0.9491], ["O", 0.9937, 0.6693, 0.5641]]}, "run_times": ["r²SCAN and HSE06 on the channel's crystal in our DFT code (8 atoms): 26 s on 16 vCPUs (Intel Xeon).", "melt, quench and vibrations of the glass with PET-MAD, 6 runs (120 atoms): 3,242 to 4,259 s each on 4 vCPUs (AMD EPYC).", "r²SCAN relaxation of the glass in our DFT code, 6 runs (120 atoms): 161 to 710 s each on 16 vCPUs (Intel Xeon).", "levels of the glass in our DFT code, once with HSE06 and twice with dielectric-dependent PBE0, 6 runs (120 atoms): 285 to 844 s each on 16 vCPUs (AMD EPYC, Intel Xeon).", "melt and quench of the insulator on the channel with PET-MAD, 10 runs (239 atoms): 535 to 1,607 s each on 16 vCPUs (AMD EPYC, Intel Xeon).", "r²SCAN relaxation of the stack in our DFT code, 10 runs (239 atoms): 102 to 289 s each on 16 vCPUs (AMD EPYC, Intel Xeon)."]}